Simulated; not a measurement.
{"formula": "Y4PtSe3", "space_group": "I4/mmm", "property": "Bader charges", "method": {"name": "r²SCAN, with Bader's analysis of the density", "program": "our DFT code", "known_error": "In our tests on over 100 crystals, our DFT code's and VASP's mean charges of an element differed by 0.01 e in the median, and by about 0.3 e at most, in perchlorates, where our DFT code's match a calculation with all the electrons."}, "notes": ["A Bader charge is not an oxidation state: in a salt it's usually smaller, and in an alloy it also counts how the atoms share the space.", "Our own script averages the atoms' charges, and gives any maximum of the density on a bond between two like atoms of a non-metal or metalloid to those atoms.", "Electrons between the atoms, as in an electride, count as an atom's unless the density has a maximum there.", "The values leave out spin–orbit coupling."], "caution": "The crystal's structure or ground state is in some doubt; see the notes after the results.", "values": {"mean_charges_e": {"Y": 1.76, "Pt": -2.37, "Se": -1.56}, "mean_basin_volumes_Å3": {"Y": 15.8, "Pt": 36.7, "Se": 31.6}}, "structure": {"cell": {"a": 5.803, "c": 11.558}, "sites": [["Y", "4c", 0, 0.5, 0], ["Y", "4e", 0, 0, 0.2406], ["Pt", "2a", 0, 0, 0], ["Se", "2b", 0, 0, 0.5], ["Se", "4d", 0, 0.5, 0.25]], "relaxed_in": "r²SCAN", "starting_structure": "a calculated one, made by putting other elements into a structure from the Materials Project or the Crystallography Open Database and relaxing it with the learned potential PET-OMat"}, "ground_state": {"method": "r²SCAN", "program": "our DFT code", "energy_above_hull_meV_per_atom": 67, "magnetic_order": "ferromagnetic", "kind_of_order_is_decided_in_this_method": false}, "notes_on_the_results": {"notes": ["The remaining notes are on the crystal's structure and ground state.", "The magnetic order is undecided, since the lowest states are too close to rank with confidence. DFT often gives a metal weak moments that the real one lacks, so this one's may not be real."]}, "run_times": {"this_property": ["Our DFT code, r²SCAN single point with Bader charges (8 atoms, 432 k-points, spin-polarised): 44 s on 4 vCPUs (AMD EPYC)."]}}